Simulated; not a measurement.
{"series": "Core levels after adsorption of the compounds MH4 on Mo(110), with half a layer of O in threefold hollows (2×1)", "what_changes": "the central atom M", "about": "These values are gathered from the members' own records, and the series may have further members that aren't given here. A pair of members is compared in the methods that have both. The methods disagree on it if two put it in opposite orders, each by more than any stated margin, and it's otherwise too close to tell if one is within that margin. Signs are counted likewise. A percentage is null where the mean size is within the margin. Agreement between methods doesn't show that they're right.", "quantities": [{"quantity": "shift of the named atom's line from the free molecule's, in eV", "methods_and_checks": ["Plane-wave PAW DFT in VASP 6.6.1, as the difference of total energies with and without a core hole, corrected on a surface for the hole's periodic images. Each functional takes the same structure, which r²SCAN+rVV10 in our DFT code relaxed, mostly from a learned potential's proposal. Each element's binding energies are tied to one measured line, so the functionals' agreement on their size shows little, and it's their changes between members that test them. The runs have a frozen core, and on our test molecules r²SCAN's 2p shifts of Al, Si, P and S were on average 6 to 7% larger than all-electron PySCF's, by up to 0.6 eV, and some metals' were off by as large a share or more. A small shift whose initial- and final-state parts nearly cancel can be off by a larger one. A member with unlike atoms of an element gives the sort that its note names. Unless the quantity names an element, that atom can be of another element from one member to the next, as the one that binds comes first. Outside metals each face has its own zero, its vacuum level, so a change of binding energy between faces includes that of their potentials, and spectra wouldn't show it as it stands. Members can differ in their site and coverage, and their own records have the known errors."], "members": [{"member": "SiH4", "note": "2p3/2 of Si in SiH4, bonded to 4 H; counted from free SiH4's Si bonded to 4 H; its sort is unchecked against measurements", "r²SCAN": -1.57, "RPBE": -1.75, "PBEsol": -1.61}, {"member": "GeH4", "note": "3d5/2 of Ge in GeH4, bonded to 4 H; counted from free GeH4's Ge bonded to 4 H; its sort is unchecked against measurements", "r²SCAN": -1.57, "RPBE": -1.71, "PBEsol": -1.58}], "agreement": {"margin": 0.1, "all methods": {"on_each_member's_sign": {"agree": 2, "disagree": 0}, "on_each_pair's_order": {"agree": 0, "disagree": 0, "too_close_to_tell": 1}}, "RPBE against r²SCAN": {"on_each_member's_sign": {"agree": 2, "disagree": 0}, "on_each_pair's_order": {"agree": 0, "disagree": 0, "too_close_to_tell": 1}, "mean_difference": -0.16, "mean_absolute_difference_as_percent_of_the_mean_size": 10.2, "mean_absolute_difference_in_changes_between_members_as_percent_of_their_mean_size": null}, "PBEsol against r²SCAN": {"on_each_member's_sign": {"agree": 2, "disagree": 0}, "on_each_pair's_order": {"agree": 0, "disagree": 0, "too_close_to_tell": 1}, "mean_difference": -0.025, "mean_absolute_difference_as_percent_of_the_mean_size": 1.6, "mean_absolute_difference_in_changes_between_members_as_percent_of_their_mean_size": null}}}, {"quantity": "shift from the substrate's own line, of a surface atom that the species has changed, in eV", "methods_and_checks": ["Plane-wave PAW DFT in VASP 6.6.1, as the difference of total energies with and without a core hole, corrected on a surface for the hole's periodic images. Each functional takes the same structure, which r²SCAN+rVV10 in our DFT code relaxed, mostly from a learned potential's proposal. Each element's binding energies are tied to one measured line, so the functionals' agreement on their size shows little, and it's their changes between members that test them. The runs have a frozen core, and on our test molecules r²SCAN's 2p shifts of Al, Si, P and S were on average 6 to 7% larger than all-electron PySCF's, by up to 0.6 eV, and some metals' were off by as large a share or more. A small shift whose initial- and final-state parts nearly cancel can be off by a larger one. A member with unlike atoms of an element gives the sort that its note names. Unless the quantity names an element, that atom can be of another element from one member to the next, as the one that binds comes first. Outside metals each face has its own zero, its vacuum level, so a change of binding energy between faces includes that of their potentials, and spectra wouldn't show it as it stands. Members can differ in their site and coverage, and their own records have the known errors."], "members": [{"member": "SiH4", "note": "3d5/2 of surface Mo bonded to H, O and 10 Mo; its sort is unchecked against measurements", "r²SCAN": 0.15, "RPBE": 0.11, "PBEsol": 0.11}, {"member": "GeH4", "note": "3d5/2 of surface Mo bonded to H, O and 10 Mo; its sort is unchecked against measurements", "r²SCAN": 0.15, "RPBE": 0.11, "PBEsol": 0.11}], "agreement": {"margin": 0.1, "all methods": {"on_each_member's_sign": {"agree": 2, "disagree": 0}, "on_each_pair's_order": {"agree": 0, "disagree": 0, "too_close_to_tell": 1}}, "RPBE against r²SCAN": {"on_each_member's_sign": {"agree": 2, "disagree": 0}, "on_each_pair's_order": {"agree": 0, "disagree": 0, "too_close_to_tell": 1}, "mean_difference": -0.04, "mean_absolute_difference_as_percent_of_the_mean_size": 26.7, "mean_absolute_difference_in_changes_between_members_as_percent_of_their_mean_size": null}, "PBEsol against r²SCAN": {"on_each_member's_sign": {"agree": 2, "disagree": 0}, "on_each_pair's_order": {"agree": 0, "disagree": 0, "too_close_to_tell": 1}, "mean_difference": -0.04, "mean_absolute_difference_as_percent_of_the_mean_size": 26.7, "mean_absolute_difference_in_changes_between_members_as_percent_of_their_mean_size": null}}}]}